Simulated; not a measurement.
{"formula": "BaMg2S3", "space_group": "Immm", "property": "band gap", "method": {"name": "HSE06, without phonons or spin–orbit coupling, but for the values that name the coupling", "program": "dft", "known_error": "In our tests on 150 semiconductors to which it gave 1 to 4 eV, HSE06 missed the measured gap by 0.3 eV on average, and was up to about 1 eV too narrow in ionic ones."}, "notes": ["Coordinates of k are in the reciprocal axes of the conventional cell."], "structure": {"cell": {"a": 4.102, "b": 5.214, "c": 12.988}, "sites": [["Ba", "2a", 0, 0, 0], ["Mg", "4i", 0, 0, 0.3098], ["S", "2c", 0.5, 0.5, 0], ["S", "4j", 0.5, 0, 0.1996]], "relaxed_in": "r²SCAN", "starting_structure": "a calculated one from the Alexandria database"}, "values": {"band_gap_eV": 2.94, "gap_type": "indirect", "valence_top_at": "Γ", "conduction_bottom_at": "zone-boundary point k = (0, 0, 1)", "least_direct_gap_eV": 3.34, "least_direct_gap_at": "zone-boundary point k = (0, 0, 1)", "band_gap_with_spin_orbit_eV": 2.94}, "ground_state": {"method": "r²SCAN", "program": "dft", "energy_above_hull_meV_per_atom": 23, "band_gap_eV": 2.4, "magnetic_order": "none"}, "notes_on_the_results": {"notes": ["Spin–orbit coupling doesn't change the gap in r²SCAN on this structure, and so is taken not to change HSE06's."]}, "run_times": {"this_property": ["HSE06 single point with band energies (6 atoms, 72 k-points, bands at 3 k-points): 13 s on 16 vCPUs (AMD EPYC).", "r²SCAN+SOC single point with band energies (6 atoms, 72 k-points, with a search for the band edges over many further k-points): 7 s on 16 vCPUs (AMD EPYC).", "Together these used 5.3 vCPU-minutes.", "Of these, the runs added for a study of the band edges with spin–orbit coupling (methods run: r²SCAN+SOC) used 1.9 vCPU-minutes.", "A calculation may also rest on runs that weren't added for it."]}}